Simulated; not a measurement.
{"formula": "Pt4Cu5Ge", "space_group": "P-1", "property": "electric field gradients and quadrupole couplings", "method": {"name": "r²SCAN", "program": "dft", "known_error": "These runs use's own PAW data, which differ from the ground state's."}, "notes": ["The gradients are for atoms at rest. Vzz is the tensor's principal value of largest size. A coupling is the size of eQVzz/h, for the isotope's tabulated quadrupole moment Q (Stone, IAEA, INDC(NDS)-0833, 2021). A site's number counts its element's sites in the structure's order.", "Spin–orbit coupling is left out, which can move the gradients at and beside Pt. In our tests it moved some heavy elements' by next to nothing, and Bi's in Bi₂Se₃ by over half."], "caution": "Some of these results are doubtful; see the notes after them.", "structure": {"cell": {"a": 4.454, "b": 5.304, "c": 6.107, "alpha": 75.86, "beta": 74.29, "gamma": 79.17}, "sites": [["Pt", "2i", 0.1804, 0.789, 0.6139], ["Pt", "2i", 0.3774, 0.6044, 0.1973], ["Cu", "1a", 0, 0, 0], ["Cu", "2i", 0.2196, 0.2825, 0.5989], ["Cu", "2i", 0.4144, 0.0839, 0.2031], ["Ge", "1c", 0, 0.5, 0]], "relaxed_in": "r²SCAN", "starting_structure": "a calculated one from the Alexandria database"}, "values": {"sites": {"Pt1": {"Vzz_1e21_V_per_m2": 11.0, "asymmetry": 0.42, "Vzz_axis": "at 28° to its shortest bond (to Ge)"}, "Pt2": {"Vzz_1e21_V_per_m2": 13.4, "asymmetry": 0.41, "Vzz_axis": "at 36° to its shortest bond (to Ge)"}, "Cu1": {"Vzz_1e21_V_per_m2": 4.68, "asymmetry": 0.4, "isotope": "63Cu", "quadrupole_coupling_size_MHz": 24.9, "highest_NQR_line_MHz": 12.8}, "Cu2": {"Vzz_1e21_V_per_m2": 1.73, "asymmetry": 0.62, "isotope": "63Cu", "quadrupole_coupling_size_MHz": 9.18, "highest_NQR_line_MHz": 4.88}, "Cu3": {"Vzz_1e21_V_per_m2": 1.18, "asymmetry": 0.19, "isotope": "63Cu", "quadrupole_coupling_size_MHz": 6.3, "highest_NQR_line_MHz": 3.17}, "Ge": {"Vzz_1e21_V_per_m2": 10.2, "asymmetry": 0.26, "isotope": "73Ge", "quadrupole_coupling_size_MHz": 48.2, "highest_NQR_line_MHz": 7.99}}}, "ground_state": {"method": "r²SCAN", "program": "dft", "energy_above_hull_meV_per_atom": 6, "magnetic_order": "none"}, "notes_on_the_results": {"notes": ["By Löwdin's projections in the DFT code, Pt1's d orbitals hold 9.17 electrons, and dxy + dx²−y² − (dxz + dyz)/2 − dz² is +0.05, with z along the axis of Vzz; Pt2's d orbitals hold 9.16 electrons, and dxy + dx²−y² − (dxz + dyz)/2 − dz² is +0.04, with z along the axis of Vzz. These counts move charge from anions to cations, so they compare only between sites with like neighbours, and to about 0.03 electron. A positive imbalance makes Vzz more positive, but uneven p orbitals, which aren't counted, often outweigh it.", "The gradient at Pt1 and Pt2 is what is left of large parts that cancel.", "At Cu1, Cu2, Cu3 and Ge, a coarser mesh of k-points may change the gradient by up to a quarter, or by 0.04 × 10²¹ V/m² where it is small.", "We haven't compared a gradient at Pt1 and Pt2 with measurement, so the known error doesn't cover it."]}, "run_times": {"this_property": ["r²SCAN single point with electric field gradients (10 atoms, 3,120 k-points): 4.1 min on 16 vCPUs (Intel Xeon).", "r²SCAN single point with electric field gradients on a coarser k-mesh as a check (10 atoms, 1,386 k-points): 88 s on 16 vCPUs (Intel Xeon).", "r²SCAN single point (10 atoms, 672 k-points): 45 s on 16 vCPUs (AMD EPYC).", "Together these used 1.7 vCPU-hours."]}}